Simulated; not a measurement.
{"formula": "BaSrCaMgSi2O8", "space_group": "P3m1", "property": "piezoelectric response", "method": {"name": "r²SCAN, from the Berry phases and stresses of strained cells, the Born charges and the vibrations at Γ, at 0 K", "program": "dft", "known_error": "In our tests of r²SCAN on three crystals like wurtzite, d₃₃ was 2 to 20% from the measured one, and a soft crystal's coefficients, or those whose electrons' and atoms' parts largely cancel, can be much further off."}, "notes": ["The remaining notes are on the crystal's structure and ground state.", "The gap in r²SCAN is typically 20 to 30% too narrow, by our tests."], "values": {"largest_longitudinal_e_C_per_m2": null, "largest_longitudinal_d_pC_per_N": null, "largest_shear_d_pC_per_N": null, "size_of_hydrostatic_d_pC_per_N": null, "largest_longitudinal_g_mV_m_per_N": null, "largest_thickness_coupling_k2_percent": null, "largest_shear_thickness_coupling_k2_percent": null, "largest_clamped_film_e31f_C_per_m2": null, "largest_harvesting_figure_GPa": null, "e_C_per_m2": null, "d_pC_per_N": null}, "structure": {"cell": {"a": 5.463, "c": 6.908}, "sites": [["Ba", "1a", 0, 0, 0], ["Sr", "1b", "1/3", "2/3", 0.3441], ["Ca", "1c", "2/3", "1/3", 0.6645], ["Mg", "1a", 0, 0, 0.5009], ["Si", "1b", "1/3", "2/3", 0.7739], ["Si", "1c", "2/3", "1/3", 0.2262], ["O", "1b", "1/3", "2/3", 0.0046], ["O", "1c", "2/3", "1/3", 0.9923], ["O", "3d", 0.1747, 0.8253, 0.6783], ["O", "3d", 0.8247, 0.1753, 0.3231]], "relaxed_in": "r²SCAN", "starting_structure": "a calculated one from the Materials Project"}, "ground_state": {"method": "r²SCAN", "program": "dft", "energy_above_hull_meV_per_atom": 14, "magnetic_order": "none"}, "notes_on_the_results": {"notes": ["No reliable coefficients were found. A vibration at Γ is imaginary, at 136i cm⁻¹, so in r²SCAN the crystal would distort, unless zero-point motion or heat holds it. The response to a strain is given only at a minimum. That vibration's kinetic energy is 100% O. Moving the atoms along the vibration at 136i cm⁻¹ would lower the space group to P3."]}, "run_times": {"this_property": ["r²SCAN DFPT Γ-point phonons, permittivity and Born charges with their ground state (14 atoms, 72 k-points, further k-points of its own for the field's response): 17 s on 16 vCPUs (AMD EPYC)."]}}